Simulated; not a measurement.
{"formula": "BaZr2F10", "space_group": "C2/c", "property": "doping limits", "method": {"name": "r²SCAN supercells of the charged native defects, at one k-point, corrected for their size, and set against HSE06's band edges", "program": "VASP 6.6.1, with our DFT code for the band edges and the permittivity, and pydefect 0.10.1 for the correction", "known_error": "Where two crystals' limits differed by 0.75 eV or more, the one with the lower value had reached the higher measured carrier density in 26 of 26 p-type pairs, mostly against three oxides, and 36 of 47 n-type ones, and in wide gaps the limits can be too hopeful by 0.7 eV or more."}, "notes": ["The limits are from vacancies of Ba, Zr and F; interstitial Ba, Zr and F; the antisites F on Ba, F on Zr, Ba on F, Zr on F, Zr on Ba and Ba on Zr. Of the sites of F, only three were calculated. Net charges are in brackets, with any spin. With its electrons paired, each is taken at its usual charges, or, if it has none, at growing charges of both signs, up to one that is too great for it, and beyond 4 only as far as its ions' full charges lead. Unpaired electrons are tried where one of those states has a level for them. A listed state needn't be the defect's stable one anywhere in the gap, and at a high charge may include carriers that the host traps beside it. The supercell has 78 atoms, and its images lie 11.5 Å apart. There, at one mean-value k-point, away from Γ, VASP relaxed 89 defect structures with PBEsol, and then, with r²SCAN, each defect's best at each charge that it held. A relaxation stops, often at its first step in the second functional, once it is predicted to gain under 4 meV more in the first or 8 meV in the second, and that gain is counted. One that runs out of steps may have up to 50 meV left. The size correction (after Kumagai and Oba) uses a static permittivity of 7.5 to 8.8 by axis.", "A limit is the Fermi level at which the first of these native defects costs nothing, and says nothing of whether a dopant dissolves or is shallow. The growth may be as rich in F as the element is at 0 K, and isn't limited by the hot gas.", "The remaining notes are on the crystal's structure and ground state.", "The gap of a halide in r²SCAN is typically 25 to 35% too narrow, by our tests."], "caution": "Some of these results are doubtful; see the notes after them.", "values": {"host_band_gap_eV": 8.29, "p_type_limit_above_valence_band_eV": 1.17, "n_type_limit_below_conduction_band_eV": 0.64, "growth_for_these_limits": "the best for each doping", "are_only_lower_bounds": true}, "structure": {"cell": {"a": 6.074, "b": 15.644, "c": 8.779, "beta": 106.65}, "sites": [["Ba", "4e", 0, 0.0699, 0.25], ["Zr", "8f", 0.1874, 0.3447, 0.0972], ["F", "4e", 0, 0.2988, 0.25], ["F", "4e", 0, 0.7987, 0.25], ["F", "8f", 0.1121, 0.3602, 0.5636], ["F", "8f", 0.1487, 0.2068, 0.0701], ["F", "8f", 0.194, 0.0552, 1.0001], ["F", "8f", 0.2412, 0.4328, 0.2663]], "relaxed_in": "r²SCAN", "starting_structure": "a measured one from the Crystallography Open Database"}, "ground_state": {"method": "r²SCAN", "program": "our DFT code", "energy_above_hull_meV_per_atom": 14, "magnetic_order": "none"}, "notes_on_the_results": {"notes": ["Aligned by the mean electrostatic potential, HSE06's valence-band top lies 1.04 eV below r²SCAN's, and its conduction-band bottom 0.49 eV above r²SCAN's, whose gap is 6.77 eV with the supercell's settings. HSE06 can make a gap this wide too narrow, and both limits too hopeful. In our tests the limits were up to 0.7 eV too hopeful in main-group oxides and nitrides, and the gaps fell shortest in salts, while those of titanates and a tantalate were about right. The chemical potentials are bounded by the crystal's competing phases, calculated in our DFT code with r²SCAN at 0 K. Any lower form of its own formula is ignored. These energies put the crystal 14 meV per atom above its competing phases of other formulas, which is within the functional's error, so it is taken as level with them, which narrows the chemical potentials' range or fixes them.", "p-type limit: 1.17 eV, counted from the valence-band top into the gap. With the Fermi level there, the F vacancy (+) costs nothing. This is with chemical potentials, counted from the elements at 0 K, of −13.16 eV for Ba, −20.23 eV for Zr and 0.00 eV for F, in equilibrium with F₂, solid ZrF₄ from the Materials Project and solid BaZrF₆ from the Materials Project.", "In that growth, with the Fermi level at the valence-band top, the formation energies, in the order in which the donors would pin it, are −1.17 eV for the F vacancy (+), −0.79 eV for interstitial F (+), −0.86 eV for Zr on Ba (2+), 5.23 eV for Zr on Ba (+, spin 1/2), 12.42 eV for Ba on F (+) and 21.72 eV for Zr on F (+). For interstitial Ba (2+), interstitial Zr (4+), Ba on F (3+), Ba on F (2+), a lower form of Zr on F (+), Zr on F (3+), Zr on F (5+) and Zr on F (2+) there is only a rough estimate from PBEsol, by which each would pin the Fermi level later. Around the F vacancy (+), one F atom nearby moves 1.1 Å, to lie between two empty sites, and then has 1 Zr at 2.00 Å and 1 Ba at 2.66 Å, while 4 other F atoms move 0.6 to 1.1 Å.", "n-type limit: 0.64 eV, counted from the conduction-band bottom into the gap. With the Fermi level there, interstitial F (−) costs nothing. This is with chemical potentials, counted from the elements at 0 K, of −3.05 eV for Ba, 0.00 eV for Zr and −5.06 eV for F, in equilibrium with elemental Zr, solid ZrF₄ from the Materials Project and solid BaZrF₆ from the Materials Project.", "In that growth, with the Fermi level at the conduction-band bottom, the formation energies, in the order in which the acceptors would pin it, are −0.64 eV for interstitial F (−), −0.17 eV for the Ba vacancy (2−), 0.45 eV for the F vacancy (−), 3.57 eV for Zr on F (3−), 3.16 eV for Zr on F (2−, spin 1/2), 5.53 eV for F on Ba (2−, spin 1/2), 3.05 eV for Zr on F (−), 5.98 eV for Ba on F (−), 6.32 eV for the Ba vacancy (−, spin 1/2), 11.14 eV for F on Ba (−) and 20.67 eV for F on Zr (−). Where a defect costs more at a greater charge, by these energies it never takes that charge with the Fermi level in the gap. For the Zr vacancy (4−), F on Zr (3−), Ba on Zr (2−) and a lower form of Zr on F (−) there is only a rough estimate from PBEsol, by which each would pin the Fermi level later. Interstitial F (−) has 1 Zr at 2.04 Å and 1 F at 2.42 Å, and 3 F atoms have moved 0.7 to 0.9 Å off their sites.", "The F vacancy (2+) is left out, since it doesn't hold that charge here, and takes electrons from the valence band or from distant atoms. Ba on F (3−) and Ba on F (2−) are left out, since each doesn't hold that charge here, and gives electrons to the conduction band or to distant atoms. F on Ba (+), F on Ba (3+), F on Zr (+), F on Zr (3+), F on Ba (3−), F on Zr (5−) and F on Zr (2−) are left out, since each gave no energy, so a limit may in truth lie deeper in the gap. Whether a defect holds a charge was tested only in PBEsol or r²SCAN, so a state that is left out might be held with the Fermi level between r²SCAN's band edge and HSE06's. One of the runs for each of Zr on F (5+) and F on Zr (3−) gave no usable energy, so a cheaper form may have been missed.", "A self-trapped hole in the perfect crystal, which isn't counted here, costs nothing with the Fermi level 2.28 eV above the valence-band top, so by this method it pins the Fermi level there first.", "A self-trapped electron in the perfect crystal, which isn't counted here, costs nothing with the Fermi level 1.10 eV below the conduction-band bottom, so by this method it pins the Fermi level there first."]}, "run_times": {"this_property": ["Our DFT code, r²SCAN single point (26 atoms, 24 k-points): 19 s on 4 vCPUs (AMD EPYC).", "Our DFT code, HSE06 single point with band energies (26 atoms, 12 k-points, bands at 2 k-points): 95 s on 16 vCPUs (AMD EPYC).", "Our DFT code, r²SCAN single point with band energies (26 atoms, 60 k-points, bands at 4 k-points): 10 s on 16 vCPUs (AMD EPYC).", "Our DFT code, r²SCAN DFPT Γ-point phonons, permittivity and Born charges with their ground state (26 atoms, 24 k-points, further k-points of its own for the field's response): 78 s on 16 vCPUs (AMD EPYC).", "pydefect, finite-size charge corrections, 90 runs: 2 to 4 s each on 4 vCPUs, summing to 3.5 min.", "Its runs, timed or not, include those on the perfect crystal, and any on an element, but not those behind its hull of competing phases."]}}